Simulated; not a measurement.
{"formula": "AcMn3Ga4O12", "space_group": "Im-3", "property": "orbital make-up of the electronic states", "method": {"name": "r²SCAN+U (U = 1.7 eV on Mn), with Löwdin's projections of the states", "program": "our DFT code", "known_error": "In our tests on eleven compounds of Cr to Ni, VASP's U, which acts on other orbitals than our DFT code's, gave the d states 1 to 9 points more of the valence edge, in one made the lowest empty state another band's, and moved the d states' centre up by up to 0.4 eV and the anion's p down by up to 0.6 in the five where those were compared, while another choice of orbitals often changes a share by 10 to 60% of itself."}, "notes": ["Our DFT code projects the states on free atoms' orbitals, made orthogonal by Löwdin's method, and our own script averages over energy, so counts and shares are approximate.", "A shell's centre is the mean energy of the middle 80% of its filled states, over all its element's atoms, and its marks are the means around their 10% and 90% points. Its count includes its share of the bonds, so a formally empty shell has one too.", "What a shell has below the lowest energy that is counted, as in the 2s bands of N, O and F, is left out, so its count can be short.", "Energies are from the valence-band top, and states are counted down to −12 eV, or −17 for Ga 4s. A shell may have gaps between its marks, so its centre is a mean and needn't be a level. Weight in a distant band can pull a mark far out, and the centre too.", "The U lowers the filled states of the shell that it acts on and raises the empty ones, so these figures depend on its size.", "The shares of the highest filled and the lowest empty state are means over any states that are degenerate with them. Those within 0.3 eV can differ, since a flatter band nearby can outweigh that state.", "The rest of the states lies in shells that aren't named, such as most elements' outer s, or in no orbital, as between the atoms. Most metals' empty p shells aren't projected on, so their neighbours' counts and shares take in part of that weight.", "The d shell of Ac is wide enough to take in part of the neighbours' states, so its weight in the filled states can be too high.", "The f shell of Ac is empty in the free atom, so its count is mixed in from other states, and its weight in the filled states depends much on the projection.", "The values leave out spin–orbit coupling.", "The remaining notes are on the crystal's structure and ground state.", "In our tests on oxides, the gap in r²SCAN with a U missed measured ones by 0.5 eV on average, and was about as often too wide as too narrow.", "r²SCAN+U can choose the wrong magnetic order, or give one to a crystal that really has none."], "caution": "The crystal's structure or ground state is in some doubt; see the notes after the results.", "values": {"filled_shells": {"Mn 3d": {"electrons_per_atom": 4.9, "centre_eV": -2.96, "lower_mark_eV": -4.8, "upper_mark_eV": -0.8}, "Ga 4s": {"electrons_per_atom": 0.5, "centre_eV": -5.86, "lower_mark_eV": -7.0, "upper_mark_eV": -3.0}, "Ga 4p": {"electrons_per_atom": 0.7, "centre_eV": -3.72, "lower_mark_eV": -5.6, "upper_mark_eV": -1.6}, "Ac 6d": {"electrons_per_atom": 1.1, "centre_eV": -2.95, "lower_mark_eV": -5.9, "upper_mark_eV": -0.6}, "Ac 5f": {"electrons_per_atom": 0.5, "centre_eV": -2.79, "lower_mark_eV": -6.2, "upper_mark_eV": -0.5}, "O 2p": {"electrons_per_atom": 5.0, "centre_eV": -2.27, "lower_mark_eV": -5.2, "upper_mark_eV": -0.4}}, "shares_within_0.3_eV_of_the_valence_band_top_percent": {"O 2p": 85, "Mn 3d": 10, "the rest": 4}, "shares_within_0.3_eV_of_the_conduction_band_bottom_percent": {"Mn 3d": 50, "O 2p": 40, "Ga 4p": 2, "Ac 6d": 1, "Ga 4s": 1, "the rest": 7}, "shares_of_the_highest_filled_state_percent": {"O 2p": 80, "Mn 3d": 15, "Ac 6d": 1, "the rest": 4}, "shares_of_the_lowest_empty_state_percent": {"Mn 3d": 50, "O 2p": 36, "Ga 4p": 3, "Ga 4s": 2, "the rest": 8}}, "structure": {"cell": {"a": 7.456}, "sites": [["Mn", "6b", 0, 0.5, 0.5], ["Ga", "8c", 0.25, 0.25, 0.25], ["Ac", "2a", 0, 0, 0], ["O", "24g", 0, 0.1781, 0.3119]], "relaxed_in": "r²SCAN+U (U = 1.7 eV on Mn)", "starting_structure": "a calculated one from the Alexandria database"}, "ground_state": {"method": "r²SCAN+U", "program": "our DFT code", "energy_above_hull_meV_per_atom": 23, "magnetic_order": "antiferromagnetic"}, "notes_on_the_results": {"notes": ["The remaining notes are on the crystal's structure and ground state.", "The electrons with a U may settle in several states, and this is the lowest that a search found in this cell."]}, "run_times": {"this_property": ["Our DFT code, r²SCAN+U single point with density of states (40 atoms, 4×4×4 k-mesh, 8×8×8 k-mesh for the density of states, spin-polarised): 1.9 min on 16 vCPUs (Intel Xeon)."]}}